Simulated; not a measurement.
{"formula": "TiN", "space_group": "P6_3/mmc", "property": "band gap", "method": {"name": "HSE06, without phonons or spin–orbit coupling", "program": "dft", "known_error": "In our tests HSE06 closed several narrow gaps, of up to 0.3 eV, and an optical one of 0.75 eV. A zero can also be false where the real crystal has a lower symmetry."}, "notes": ["The calculation keeps the crystal's symmetry, so it could miss a gap that needs orbitals or charges to order, or atoms to pair."], "structure": {"cell": {"a": 3.492, "c": 4.212}, "sites": [["Ti", "2c", "1/3", "2/3", 0.25], ["N", "2d", "1/3", "2/3", 0.75]], "relaxed_in": "r²SCAN", "starting_structure": "a calculated one from the Alexandria database"}, "values": {"band_gap_eV": 0.0}, "measured": ["Measured on TiN (phase not stated): band gap 0 eV (metallic, no gap).", "Measured on TiN (rock-salt (B1), Fm-3m): band gap 0 eV (a metal, no gap)."], "ground_state": {"method": "r²SCAN", "program": "dft", "energy_above_hull_meV_per_atom": 110, "band_gap_eV": 0.0, "magnetic_order": "none"}, "notes_on_the_results": {"notes": ["The remaining notes are on the crystal's structure and ground state.", "The crystal lies 110 meV per atom above another structure of this formula, a measured one (COD 1100036) in space group Fm-3m."]}, "run_times": {"this_property": ["HSE06 single point with band energies (4 atoms, 448 k-points, bands at 7 k-points): 11 s on 16 vCPUs (AMD EPYC).", "HSE06 single point (4 atoms, 448 k-points): 5 s on 16 vCPUs (AMD EPYC).", "Together these used 4.3 vCPU-minutes."]}}